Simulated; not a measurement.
{"formula": "Cu2MnSnTe4", "space_group": "I-42m", "property": "effective masses", "method": {"name": "r²SCAN+rVV10 without spin–orbit coupling or phonons, as the bare bands' conductivity masses, averaged over each edge's carriers at 300 K", "program": "The DFT code and BoltzTraP2 26.3.1", "known_error": "We have no test on magnets, whose masses depend strongly on the functional."}, "notes": ["A carrier's mass is the harmonic mean over directions.", "The distance to the next band is the least at one k-point, among the states within 0.1 eV of the edge.", "The masses are averaged over magnetic domains.", "The moments are held in their order, which a real crystal may have lost at 300 K. Another order, even of nearly the same energy, can halve or double a heavy mass.", "The remaining notes are on the crystal's structure and ground state.", "The ground state's band edges weren't searched for again with spin–orbit coupling, so its gap with that may be too wide. The ground state's two gaps alone don't show whether spin–orbit coupling has inverted the bands.", "r²SCAN+rVV10 can choose the wrong magnetic order, or give one to a crystal that really has none."], "caution": "Some of these results are doubtful; see the notes after them.", "structure": {"cell": {"a": 6.143, "c": 12.247}, "sites": [["Cu", "4d", 0, 0.5, 0.25], ["Mn", "2a", 0, 0, 0], ["Sn", "2b", 0, 0, 0.5], ["Te", "8i", 0.2443, 0.2443, 0.1387]], "relaxed_in": "r²SCAN+rVV10", "starting_structure": "a calculated one from the Materials Project"}, "values": {"electron_mass_mₑ": 0.22, "electron_masses_by_direction_mₑ": {"in the ab plane": 0.22, "along c": 0.24}, "electron_density_of_states_mass_mₑ": 0.2, "effective_density_of_conduction_states_at_300_K_per_cm3": 2.2e+18, "distance_to_the_next_conduction_band_of_its_spin_eV": 0.9, "hole_mass_mₑ": 0.66, "hole_masses_by_direction_mₑ": {"in the ab plane": 0.75, "along c": 0.54}, "hole_density_of_states_mass_mₑ": 1.0, "effective_density_of_valence_states_at_300_K_per_cm3": 2.6e+19, "distance_to_the_next_valence_band_of_its_spin_eV": 0.01}, "ground_state": {"method": "r²SCAN+rVV10", "program": "dft", "energy_above_hull_meV_per_atom": 23, "magnetic_order": "antiferromagnetic"}, "notes_on_the_results": {"notes": ["Spin–orbit coupling, which is left out, takes much of r²SCAN+rVV10's gap, so the real masses may be far from these, and even several times lighter.", "The gap of these bands, 0.27 eV, is well under HSE06's, 0.81, but HSE06 can overstate the gaps of such compounds, so either may be the nearer.", "The real crystal may be a metal, without these band edges.", "The magnetic cell is twice as large as the crystal's primitive cell. That folds the bands, so the next band can be the same one, brought from another wavevector.", "The remaining notes are on the crystal's structure and ground state.", "Calculated moments can open a gap as narrow as this crystal's in one that is really a metal, as r²SCAN's do in TaSe₂, though a real gap may also be wider."]}, "run_times": {"this_property": ["r²SCAN+rVV10 single point with band energies, 6 runs (16 atoms, 256 k-points, spin-polarised): from 2.5 min (bands at 36 k-points) to 4.9 min (bands at 256 k-points) on 16 vCPUs (AMD EPYC), summing to 21 min.", "BoltzTraP2, band interpolation and Boltzmann transport (16 atoms, 8 bands, 786 irreducible k-points): 23 s on 4 vCPUs (AMD EPYC).", "Together these used 5.7 vCPU-hours."]}}